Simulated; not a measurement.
{"formula": "PbCuAsS3", "space_group": "Pmn2_1", "property": "electric field gradients and quadrupole couplings", "method": {"name": "r²SCAN", "program": "dft", "known_error": "In our tests on 74 crystals, 83 quadrupole couplings of various elements lay typically 10% from the measured ones, and within 25% four times in five, though small ones can be far off."}, "notes": ["The gradients are for atoms at rest. Vzz is the tensor's principal value of largest size. A coupling is the size of eQVzz/h, for the isotope's tabulated quadrupole moment Q (Stone, IAEA, INDC(NDS)-0833, 2021). A site's number counts its element's sites in the structure's order.", "Spin–orbit coupling is left out, which can move the gradients at and beside Pb. In our tests it moved some heavy elements' by next to nothing, and Bi's in Bi₂Se₃ by over half.", "We haven't compared a gradient at Pb1 and Pb2 with measurement, so the known error doesn't cover it.", "The remaining notes are on the crystal's structure and ground state.", "r²SCAN puts Cu's and Ag's filled d levels too high, so such a compound's gap is typically 0.6 to 1.1 eV too narrow, and can close.", "With spin–orbit coupling a gap in r²SCAN is usually too narrow, so it needn't be nearer the real one than the gap without."], "caution": "The crystal's structure or ground state is in some doubt; see the notes after the results.", "structure": {"cell": {"a": 7.611, "b": 8.148, "c": 8.961}, "sites": [["Pb", "2a", 0, 0.0483, 0], ["Pb", "2a", 0, 0.4189, 0.3081], ["Cu", "4b", 0.239, 0.226, 0.7304], ["As", "2a", 0, -0.0002, 0.4668], ["As", "2a", 0, 0.5671, 0.8815], ["S", "2a", 0, 0.2472, 0.5828], ["S", "2a", 0, 0.7177, 0.0999], ["S", "4b", 0.2249, 0.0467, 0.304], ["S", "4b", 0.2279, 0.3953, 0.9372]], "relaxed_in": "r²SCAN", "starting_structure": "a measured one from the Crystallography Open Database"}, "values": {"sites": {"Pb1": {"Vzz_1e21_V_per_m2": -10.8, "asymmetry": 0.45}, "Pb2": {"Vzz_1e21_V_per_m2": -12.5, "asymmetry": 0.43}, "Cu": {"Vzz_1e21_V_per_m2": -1.66, "asymmetry": 0.11, "Vzz_axis": "at 62° to its shortest bond (to S)", "isotope": "63Cu", "quadrupole_coupling_size_MHz": 8.84, "highest_NQR_line_MHz": 4.43}, "As1": {"Vzz_1e21_V_per_m2": -19.4, "asymmetry": 0.02, "isotope": "75As", "quadrupole_coupling_size_MHz": 146, "highest_NQR_line_MHz": 72.8}, "As2": {"Vzz_1e21_V_per_m2": -18.2, "asymmetry": 0.16, "isotope": "75As", "quadrupole_coupling_size_MHz": 137, "highest_NQR_line_MHz": 68.6}, "S1": {"Vzz_1e21_V_per_m2": 12.0, "asymmetry": 0.3, "isotope": "33S", "quadrupole_coupling_size_MHz": 20.1, "highest_NQR_line_MHz": 10.2}, "S2": {"Vzz_1e21_V_per_m2": 13.2, "asymmetry": 0.26, "isotope": "33S", "quadrupole_coupling_size_MHz": 22.1, "highest_NQR_line_MHz": 11.2}, "S3": {"Vzz_1e21_V_per_m2": 12.2, "asymmetry": 0.25, "isotope": "33S", "quadrupole_coupling_size_MHz": 20.4, "highest_NQR_line_MHz": 10.3}, "S4": {"Vzz_1e21_V_per_m2": 13.0, "asymmetry": 0.41, "isotope": "33S", "quadrupole_coupling_size_MHz": 21.8, "highest_NQR_line_MHz": 11.2}}}, "ground_state": {"method": "r²SCAN", "program": "dft", "energy_above_hull_meV_per_atom": 7, "magnetic_order": "none"}, "notes_on_the_results": {"notes": ["Among the atoms of Cu, Vzz lies along 4 different directions.", "By Löwdin's projections, Cu's d orbitals hold 9.78 electrons, and dxy + dx²−y² − (dxz + dyz)/2 − dz² is −0.01, with z along the axis of Vzz. These counts move charge from anions to cations, so they compare only between sites with like neighbours, and to about 0.03 electron. A positive imbalance makes Vzz more positive, but uneven p orbitals, which aren't counted, often outweigh it.", "The remaining notes are on the crystal's structure and ground state.", "The ground state's band edges weren't searched for again with spin–orbit coupling, so its gap with that may be too wide."]}, "run_times": {"this_property": ["r²SCAN single point with electric field gradients (24 atoms, 72 k-points): 24 s on 16 vCPUs (AMD EPYC).", "r²SCAN single point (24 atoms, 72 k-points): 32 s on 16 vCPUs (AMD EPYC).", "Together these used 15 vCPU-minutes."]}}